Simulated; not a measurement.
{"formula": "InAlAs2", "space_group": "R3m", "property": "dielectric response", "method": {"name": "r²SCAN perturbation theory for the field, and r²SCAN+rVV10 finite displacements for the vibrations, at 0 K", "program": "dft", "known_error": "In our tests against measurements, in r²SCAN, electronic permittivities of main-group and closed-shell compounds were typically 4% too high (65 crystals), and static ones under 20 were 4% off (85, mostly measured at room temperature)."}, "notes": ["In our tests on crystals that have gaps under 1.5 eV and no Pb or Bi, the electronic permittivity was up to 40% off.", "The indices and the reflectance, at normal incidence, hold well below the gap and above the vibrations, and the polarisability is by Clausius and Mossotti's relation. A single permittivity is a mean over directions, and the single index and the reflectance follow from the mean electronic permittivity. The principal indices are listed lowest first, and the birefringence is their spread.", "Tensors have x along a and y in the plane of a and b, and a Born tensor is that of the atom at its site's listed position, with a row for each direction of the field. An element's sites are numbered in the structure's order.", "The listed frequencies are harmonic, at Γ and transverse, with each degenerate set given once. Stability away from Γ wasn't calculated.", "The static permittivity is for a cell that keeps its shape, so it leaves out any part from a piezoelectric strain."], "caution": "Some of these results are doubtful; see the notes after them.", "values": {"static_permittivity": 12.2, "electronic_permittivity": 9.81, "ionic_permittivity": 2.39, "refractive_index": 3.13, "principal_refractive_indices": [3.125, 3.125, 3.146], "birefringence": 0.021, "reflectance_below_the_gap": 0.266, "electronic_polarisability_Å3_per_formula_unit": 18.0, "static_permittivity_tensor": [[12.2, 0, 0], [0, 12.2, 0], [0, 0, 12.2]], "electronic_permittivity_tensor": [[9.77, 0, 0], [0, 9.77, 0], [0, 0, 9.9]], "born_charges_e": [{"site": "In", "mean": 2.45, "tensor": [[2.47, 0, 0], [0, 2.47, 0], [0, 0, 2.43]]}, {"site": "Al", "mean": 2.22, "tensor": [[2.19, 0, 0], [0, 2.19, 0], [0, 0, 2.29]]}, {"site": "As1", "mean": -2.25, "tensor": [[-2.35, 0, 0], [0, -2.35, 0], [0, 0, -2.07]]}, {"site": "As2", "mean": -2.42, "tensor": [[-2.31, 0, 0], [0, -2.31, 0], [0, 0, -2.65]]}], "infrared_active_frequencies_cm-1": [57, 194, 211, 228, 328, 357], "permittivity_that_each_adds": [0.15, 0.2, 0.18, 0.68, 0.8, 0.38], "other_optical_frequencies_cm-1": [], "highest_polar_longitudinal_frequency_cm-1": 378}, "structure": {"cell": {"a": 4.149, "c": 20.368}, "sites": [["In", "3a", 0, 0, 0], ["Al", "3a", 0, 0, 0.4989], ["As", "3a", 0, 0, 0.1293], ["As", "3a", 0, 0, 0.6186]], "relaxed_in": "r²SCAN+rVV10", "starting_structure": "a guess, made by putting other elements into another crystal's structure, and relaxing or resizing it with learned potentials"}, "ground_state": {"method": "r²SCAN+rVV10", "program": "dft", "energy_above_hull_meV_per_atom": 25, "magnetic_order": "none"}, "notes_on_the_results": {"notes": ["The least direct gap is only 1.10 eV in r²SCAN, whose gaps are usually too narrow, so the electronic permittivity and the figures that follow from it may be too large. In our tests r²SCAN's ε∞ was 7% above measurement in GaAs, but 29% in Cu₂O, whose band edge has d states.", "Of the 2.39 that the ions add to the mean permittivity, 0.80 comes from the vibration at 328 cm⁻¹ (kinetic energy 74% Al and 26% As), 0.68 from that at 228 cm⁻¹ (63% As and 37% In) and 0.38 from that at 357 cm⁻¹ (84% Al and 16% As). The lowest vibration that adds 0.1 or more is at 57 cm⁻¹ (60% As, 24% In and 17% Al), and adds 0.15. The polar vibrations' mean frequency, weighted by what each adds and taken over inverse squares, is 174 cm⁻¹.", "The lowest optical vibration's kinetic energy is 60% As, 24% In and 17% Al, and the highest one's 84% Al and 16% As.", "The remaining notes are on the crystal's structure and ground state.", "The crystal lies 25 meV per atom above another structure of this formula, one from Alexandria in space group I-42d.", "At its size, the gap in r²SCAN+rVV10 is typically 20 to 40% too narrow, by our tests, and can be under half the real one."]}, "run_times": {"this_property": ["r²SCAN+rVV10 finite-difference Γ-point phonons with their ground state (4 atoms, 256 k-points): 21 s on 16 vCPUs (AMD EPYC).", "r²SCAN DFPT permittivity and Born charges with their ground state (4 atoms, 256 k-points, 1,372-point k-mesh for the density and further k-points of its own for the field's response): 79 s on 4 vCPUs (AMD EPYC).", "Together these used 11 vCPU-minutes."]}}